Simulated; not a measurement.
{"formula": "Ba2ZnSbN", "space_group": "P2_1/m", "property": "electronic permittivity and Born charges", "method": {"name": "HSE06 perturbation theory, with the ions held, on the structure from r²SCAN+rVV10", "program": "dft", "known_error": "In our tests of HSE06 on 19 crystals without moments, the electronic permittivity was typically 2% from the measured one, and at worst 35% too low."}, "notes": ["The indices and the reflectance, at normal incidence, hold well below the gap and above the vibrations, and the polarisability is by Clausius and Mossotti's relation. A single permittivity is a mean over directions, and the single index and the reflectance follow from the mean electronic permittivity. The principal indices are listed lowest first, and the birefringence is their spread.", "Tensors have x along a and y in the plane of a and b, and a Born tensor is that of the atom at its site's listed position, with a row for each direction of the field. An element's sites are numbered in the structure's order.", "The structure's stability wasn't tested in HSE06.", "The values leave out spin–orbit coupling.", "The remaining notes are on the crystal's structure and ground state.", "Without spin–orbit coupling, a narrow gap in r²SCAN+rVV10 of a compound of Sb, Te, Hg or Tl can be too wide as well as too narrow."], "caution": "Some of these results are doubtful; see the notes after them.", "values": {"electronic_permittivity": 7.98, "refractive_index": 2.82, "principal_refractive_indices": [2.57, 2.733, 3.141], "birefringence": 0.571, "reflectance_below_the_gap": 0.228, "electronic_polarisability_Å3_per_formula_unit": 23.6, "electronic_permittivity_tensor": [[7.34, 0, 0.31], [0, 9.86, 0], [0.31, 0, 6.74]], "born_charges_e": [{"site": "Ba1", "mean": 2.6, "tensor": [[2.46, 0, -0.12], [0, 2.67, 0], [-0.19, 0, 2.67]]}, {"site": "Ba2", "mean": 2.73, "tensor": [[2.95, 0, 0.3], [0, 2.44, 0], [0.28, 0, 2.79]]}, {"site": "Zn", "mean": 1.4, "tensor": [[1.44, 0, 0.57], [0, 2.57, 0], [0.58, 0, 0.2]]}, {"site": "Sb", "mean": -2.93, "tensor": [[-2.59, 0, -0.02], [0, -3.85, 0], [0.01, 0, -2.36]]}, {"site": "N", "mean": -3.8, "tensor": [[-4.26, 0, -0.73], [0, -3.84, 0], [-0.69, 0, -3.29]]}]}, "structure": {"cell": {"a": 7.335, "b": 4.35, "c": 9.362, "beta": 108.84}, "sites": [["Ba", "2e", 0.1893, 0.25, 0.3709], ["Ba", "2e", 0.201, 0.25, 0.9654], ["Zn", "2e", 0.5541, 0.25, 0.7582], ["Sb", "2e", 0.6644, 0.25, 0.3005], ["N", "2e", 0.8281, 0.25, 0.831]], "relaxed_in": "r²SCAN+rVV10", "starting_structure": "a calculated one from the Alexandria database"}, "ground_state": {"method": "r²SCAN+rVV10", "program": "dft", "energy_above_hull_meV_per_atom": 0, "magnetic_order": "none"}, "notes_on_the_results": {"notes": ["The DFT code puts the error of ε∞ from its k-points at 0.21, or 2.6% of its mean, which is within the 5% that we allow.", "Where the gap without exact exchange is narrow or closed, as it is here, HSE06's electronic permittivity can be far off."]}, "run_times": {"this_property": ["HSE06 single point (10 atoms, 36 k-points): 16 s on 16 vCPUs (AMD EPYC).", "HSE06 DFPT permittivity and Born charges with their ground state (10 atoms, 36 k-points, 896-point k-mesh for the field's response in a reduced basis, 12-point k-mesh for the exact exchange in that response): 38 min on 32 vCPUs (Intel Xeon).", "Together these used 20 vCPU-hours."]}}